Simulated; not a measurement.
{"formula": "ZnGa2Se4", "space_group": "P-42m", "property": "point defect", "of": {"defect": "interstitial Ga"}, "method": {"name": "HSE06 supercell at one k-point, with the atoms held where r²SCAN left them after a search in PBEsol, and corrected for its size", "program": "VASP 6.6.1, with our DFT code for the band gap and the permittivities, and pydefect 0.10.1 for the correction"}, "notes": ["Charges from +3 to +1 were calculated, in a supercell of 56 atoms whose images lie 11.3 Å apart. There, at one mean-value k-point, away from Γ, VASP relaxed eight defect structures with PBEsol, and then, with r²SCAN, the best at each charge that the defect held. A relaxation stops, often at its first step in the second functional, once it is predicted to gain under 4 meV more in the first or 8 meV in the second, and that gain is counted. One that runs out of steps may have up to 50 meV left. The size correction (after Kumagai and Oba) uses a static permittivity of 9.9 to 10.2 by axis.", "Only its likeliest places were calculated, so a lower one may have been missed. Only the nearest neighbours are listed, so longer bonds may be left out.", "The remaining notes are on the crystal's structure and ground state.", "The gap in r²SCAN is typically 20 to 30% too narrow, by our tests."], "caution": "Some of these results are doubtful; see the notes after them.", "structure": {"cell": {"a": 5.463, "c": 5.635}, "sites": [["Zn", "1a", 0, 0, 0], ["Ga", "2f", 0.5, 0, 0.5], ["Se", "4n", 0.2659, 0.2659, 0.2394]], "relaxed_in": "r²SCAN", "starting_structure": "a calculated one from the Alexandria database"}, "values": {"host_band_gap_eV": 2.17, "stable_charges": null, "transition_levels": [{"charges": "+3/+1", "above_valence_band_eV": 1.55, "below_conduction_band_eV": 0.62}, {"charges": "+1/0", "above_valence_band_eV": null, "below_conduction_band_eV": null}]}, "ground_state": {"method": "r²SCAN", "program": "our DFT code", "energy_above_hull_meV_per_atom": 9, "magnetic_order": "none"}, "notes_on_the_results": {"notes": ["VASP then ran HSE06 on four of the defect's structures and on the perfect cell, with the atoms held. Those are the states that were stable in r²SCAN or might become so, and the hybrid hasn't tested any other charge. The valence-band top is the perfect cell's highest level, moved by r²SCAN's step from its k-point to the true top, and the gap of 2.2 eV is HSE06's by our DFT code.", "The study in r²SCAN has these doubts. No charge more negative than +1 was calculated. The defect may rearrange again to take more carriers, so which of those are stable isn't known. The hybrid ran only on its structures, so a level beside a charge of 0 isn't settled here either.", "As the Fermi level rises through the gap, the defect's charge seems to go from +3 to +1, then 0. (+3/+1) lies 1.55 eV above the valence-band top and 0.62 eV below the conduction-band bottom. It takes more than one electron at once (negative U), and there the charge +2 lies 0.21 eV higher. (+1/0) is shallow: no supercell had that charge, and a hydrogen-like model with a calculated band mass of 0.17 free-electron masses binds it by roughly 0.023 eV. No negative state was found to be stable in the gap.", "Counting from the valence-band top, the study from r²SCAN's energies, in the same gap, has (+3/+1) at 1.46 eV; (+1/0) shallow, about 0.023 eV from the conduction-band bottom by a hydrogen-like model. Not all of that study's levels are settled.", "At a charge of +3, it has 4 Se at 2.41 Å. At a charge of +1, it has 3 Se at 2.56 to 2.59 Å, 1 Zn at 2.79 Å and 2 Ga at 2.93 Å.", "No run was made at a charge of 0, so a deeper state there isn't ruled out. No run was made at a negative charge, since the search stops where PBEsol shows no level of the defect's own for more electrons, so such a state isn't ruled out.", "The remaining notes are on the crystal's structure and ground state.", "The crystal lies 9 meV per atom above another structure of this formula, one from the Materials Project in space group I-4."], "on_the_method": {"known_error": "This sort of defect wasn't checked systematically, but donors' levels deeper than 0.1 eV were 0.3 eV from measured ones on average, and anion vacancies' 0.5 eV."}}, "run_times": {"this_property": ["Our DFT code, r²SCAN single point (7 atoms, 54 k-points): 7 s on 4 vCPUs (Intel Xeon).", "Our DFT code, HSE06 single point with band energies, 2 runs (7 atoms, 54 k-points, bands at 1 k-point): 20 to 42 s each on 16 vCPUs.", "Our DFT code, r²SCAN single point with band energies (7 atoms, 108 k-points, bands at 4 k-points): 8 s on 4 vCPUs (Intel Xeon).", "Our DFT code, r²SCAN DFPT Γ-point phonons, permittivity and Born charges with their ground state (7 atoms, 5×5×5 k-mesh, further k-points of its own for the field's response): 29 s on 16 vCPUs (AMD EPYC).", "pydefect, finite-size charge corrections, 18 runs: 2 to 3 s each on 4 vCPUs, summing to 43 s.", "Its runs, timed or not, include those on the perfect crystal, and the semilocal search for the defect's structures."]}}